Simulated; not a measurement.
{"formula": "ZnPdTeO6", "space_group": "P-31c", "property": "large polarons", "method": {"name": "r²SCAN, by Fröhlich's model and Feynman's solution of it, from the band masses, the Born charges and the vibrations at Γ", "program": "dft", "known_error": "In our tests on six simple semiconductors and halides, the electrons' coupling lay within 20% of the value that follows from measurements in five (listed by Devreese, arXiv:cond-mat/0004497) and was half of it in CuCl (whose measured phonon we took from memory), and holes, edges of d or f bands and compounds of Pb, Bi or Po weren't tested."}, "notes": ["Spin–orbit coupling is left out. Where an edge is made of the levels of Te, other than s levels, it can change that carrier's mass severalfold, and the other values change with the mass.", "Masses are in electron masses, at the polar phonons' energy from each band edge, and α is the Fröhlich coupling. The model leaves out short-range forces, which can trap a carrier whatever its α.", "Here k is in the reciprocal vectors of the cell that is given.", "The remaining notes are on the crystal's structure and ground state.", "The gap of an oxide of Zn, Cd, In or tetravalent Sn in r²SCAN is often half the real one."], "values": {"electron_frohlich_coupling": 1.92, "electron_polaron_binding_meV": 94, "electron_polaron_mass_m_e": 1.8, "hole_frohlich_coupling": 3.46, "hole_polaron_binding_meV": 181, "hole_polaron_mass_m_e": 10, "mean_longitudinal_polar_phonon_meV": 48}, "structure": {"cell": {"a": 5.09, "c": 8.953}, "sites": [["Zn", "2b", 0, 0, 0], ["Pd", "2c", "1/3", "2/3", 0.25], ["Te", "2d", "2/3", "1/3", 0.25], ["O", "12i", 0.0083, 0.3547, 0.6316]], "relaxed_in": "r²SCAN", "starting_structure": "a calculated one from the Alexandria database"}, "ground_state": {"method": "r²SCAN", "program": "dft", "energy_above_hull_meV_per_atom": 0, "magnetic_order": "none"}, "notes_on_the_results": {"notes": ["ε∞ is 5.87 and ε₀ is 13.3, and 1/ε∞ − 1/ε₀, as a mean over directions, is 0.0973. The longitudinal polar modes that screen most lie between 21 and 86 meV. One mean stands for them only roughly.", "Electrons, at a point near k = (0.22, 0.21, 0.43): the conductivity mass is 1.3, and α uses ⟨√m⟩² = 1.2. Summed over the polar modes, α is 1.92, and with a mean phonon of 48 meV the length √(ħ/2mω) is 8.1 Å. The polaron is bound by 94.0 meV, and its mass is 1.8.", "Holes, at a point near k = (0.54, −0.25, 0.4): the conductivity mass is 3.4, and α uses ⟨√m⟩² = 4.5. Summed over the polar modes, α is 3.46, and with a mean phonon of 50 meV the length √(ħ/2mω) is 4.1 Å. The polaron is bound by 181 meV, and its mass is 10. With the band's anisotropy, the coupling adds to the polaron's mass, to first order, as α = 4.72 would in a round band. By direction and band, the masses run from about 1.6 to 20 or more, so one mass stands for them only roughly. So heavy a carrier, with so short a length, may really be a small polaron, which this model doesn't describe. The band is no ellipsoid, and by a rough estimate its warping could change the polaron's mass by a tenth to a fifth.", "Each band within 0.12 eV of an edge is calculated out to 0.4 Å⁻¹ from it, and interpolated smoothly between the calculated directions. The conductivity mass is from the carriers' mean squared speed in those bands, by Boltzmann's weights. Their kT is set to two fifths of the phonons' energy, so that a parabolic band's current would be carried at that energy.", "For the coupling and the range of masses, a band is taken as a parabola in each direction, which understates α and the polaron's mass where it flattens further out. Where it doesn't reach the phonons' energy, the parabola is fitted where it comes nearest to that, and is rough. In the coupling, a split-off band counts by its Boltzmann factor at 300 K, or is left out if it's over 0.04 eV away and flat in some direction. A polaron's mass is the conductivity mass times the factor that Feynman's whole solution gives for the ellipsoid that best fits its band."]}, "run_times": {"this_property": ["r²SCAN DFPT Γ-point phonons, permittivity and Born charges with their ground state (18 atoms, 75 k-points, further k-points of its own for the field's response): 44 s on 16 vCPUs (AMD EPYC).", "r²SCAN single point with band energies, 2 runs (18 atoms, 48 k-points, bands at 393 k-points): 28 to 29 s each on 16 vCPUs (AMD EPYC).", "r²SCAN single point with band energies, 2 runs (18 atoms, 48 k-points, bands at 1 k-point): 9 to 10 s each on 4 vCPUs (AMD EPYC).", "Together these used 28 vCPU-minutes."]}}